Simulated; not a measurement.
{"formula": "LaPtIn", "space_group": "P-62m", "property": "surface energy and work function", "of": {"face": "(1 1 -2 1)", "terminations": ["2 Pt, with 2 La at 0.24 Å beneath it as cut", "PtIn, with La at 0.50 Å beneath it as cut"]}, "method": {"name": "r²SCAN on a slab", "program": "dft", "known_error": "In our r²SCAN tests, work functions were 0.2 eV too low on average and up to 0.7 (37 faces of 16 crystals), and five elements' mean surface energies within 21% of measurement; compounds' are untested."}, "notes": ["The surface stress is rough: in our test on one face of a metal, it went from 0.8 to 1.9 N/m with the mesh and the thickness.", "The cut breaks 11.8 La–In (3.35 to 3.48 Å), 9.2 La–Pt (3.12 to 3.21 Å), 6.5 Pt–In (2.82 to 2.99 Å) and 2.6 In–In (3.32 Å) bonds per nm², for the two new faces together.", "The slab's two sides differ, so its energy and stress are their means, and any pair of numbers is in the order of the terminations.", "The slab is bare and stoichiometric. A learned potential (PET-OMat) chose its cut and starting positions, from which r²SCAN relaxed it, with its middle held. A reconstruction may have been missed, and no other thickness was tried.", "The values leave out spin–orbit coupling."], "caution": "The crystal's structure or ground state is in some doubt; see the notes after the results.", "values": {"mean_surface_energy_J_per_m2": 0.98, "work_function_eV": [3.27, 3.73], "mean_tensile_surface_stress_averaged_over_directions_N_per_m": 1.2, "outer_atoms_move_out_from_slab_middle_A": [{"Pt": -0.32}, {"Pt": -0.22, "In": 0.05}]}, "structure": {"cell": {"a": 7.774, "c": 4.129}, "sites": [["La", "3f", 0.4135, 0, 0], ["Pt", "1a", 0, 0, 0], ["Pt", "2d", "1/3", "2/3", 0.5], ["In", "3g", 0.7535, 0, 0.5]], "relaxed_in": "r²SCAN", "starting_structure": "a calculated one from the Materials Project", "slab": {"atoms": 36, "thickness_A": 11.3, "surface_cell": {"a": 8.8, "b": 8.8, "gamma": 99.8}}}, "ground_state": {"method": "r²SCAN", "program": "dft", "energy_above_hull_meV_per_atom": 0, "magnetic_order": "none"}, "notes_on_the_results": {"notes": ["Another cut of this face gives 1.06 J/m², as the mean of its two sides.", "The remaining notes are on the crystal's structure and ground state.", "Learned potentials relaxed some other structures of this formula and put them higher, and DFT didn't calculate them, so one may still be lower."]}, "run_times": {"this_property": ["The learned potential PET-OMat, first guess at the structure, which DFT may not use (9 atoms): 8 s on 4 vCPUs (AMD EPYC).", "The learned potential PET-OMat, screening and relaxations of candidate slabs, 3 runs (at most 112 atoms): from 20 s (1 face) to 2.2 min (10 faces) on 16 vCPUs, summing to 3.3 min.", "r²SCAN relaxation in a fixed cell, 5 runs (cell with vacuum): from 36 s (27 atoms, 25 k-points, 4 steps) to 7.5 min (72 atoms, 15 k-points, 5 steps) on 16 vCPUs (AMD EPYC), summing to 13 min.", "r²SCAN single point, 7 runs: from 29 s (27 atoms, 49 k-points, cell with vacuum) to 8.0 min (72 atoms, 28 k-points, cell with vacuum) on 16 vCPUs (AMD EPYC), summing to 17 min.", "r²SCAN single point, 3 runs (9 atoms): from 39 s (784 k-points) to 2.5 min (1,127 k-points) on 4 vCPUs (AMD EPYC), summing to 5.3 min.", "Together these used 9.4 vCPU-hours.", "These runs were for 5 cuts of its faces together."]}}